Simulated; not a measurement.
{"step": "Ti(CH3)Cl3* → TiCl3* + CH3*", "covered_by": "Cl*, 14 in the cell, or 10.3 a nm²", "face": "C54-TiSi₂(111)", "about": "Part of a network of reactions for the thermal atomic layer deposition of TiSi2 on itself. The slab was cut from the crystal at rev-vdW-DF2's lattice (a = 4.805, b = 8.267, c = 8.541 Å), and is 6.9 Å thick, with its lowest 42% of atoms held and Si outermost. In rev-vdW-DF2 it had the lowest surface energy of 26 endings of 9 low-index faces that aren't polar, each in its smallest cell, at chemical potentials midway between those of the film's equilibria with its two neighbouring solids. In rev-vdW-DF2's tests of this slab with Cl, CO and an adatom, a finer k-mesh than the energies' moved an energy of adsorption by up to 0.01 eV (1.1%), a wider cell (where the site was the same) by 0.006 eV (0.5%), and more held layers by 0.04 eV (3.5%), where the percentages are of those energies' mean size. The film is taken to be this form of the crystal, though it may grow in another, or be amorphous.", "method": "Plane-wave PAW DFT in our DFT code. rev-vdW-DF2 made the structures and vibrations, from starts that learned potentials proposed, and r²SCAN+rVV10, optB88-vdW and RPBE are single points on those structures. optB88-vdW is close kin to rev-vdW-DF2, so their agreement shows little. RPBE has no dispersion, so it binds large fragments too weakly, to the slab and to each other. A star marks what is adsorbed. Energies are electronic, with no zero-point energy unless they say so. PET-MAD ran with D3 dispersion. The slab is Ti24Si48, with its lowest 30 atoms held, in a cell of 1.36 nm² by 27.5 Å, with a dipole correction. Its k-mesh is 2×2 shifted for structures and 3×3 for energies, which are extrapolated from a Gaussian smearing of 0.2 eV. Each energy had a search for lower electronic states. rev-vdW-DF2's also tested for a magnet, and the other methods have spin only where it found one. In a bond or a structure the slab's atoms are marked (s) and the layer's (l), and z is from the slab's highest atom under the layer alone. Atoms count as bonded within 1.22 times the sum of their covalent radii plus 0.1 Å, and hollows of different stacking aren't told apart. Wavenumbers are with the slab held still, so by the reduced mass the stretch of a bond to one of its atoms is too low, by up to about half where that atom is much the lighter. The layer is held still too, so the stretch of a heavy atom's bond to one of its light atoms can be several times too low. The layer's copies are spectators, and whatever the equation names is added to them. Every structure has that same count, which stay whole on the slab but are arranged anew, and its energy is taken against the layer alone, as its own search arranged it, which needn't be the lowest way. What is added can squeeze the spectators into the rest of a small cell, which can cost more than on a wide face at this coverage. Only a metal atom that is added, bare or in a complex, may bond to spectators, and not if one of its ligands is their like. Any other bond to one counts as another species, and so as another step. Whether such a layer would form, or last at a process's temperature, isn't tested here. Each reactant and product is at its lowest found, in a cell of its own with the whole layer. But Ti(CH3)Cl3* was sought by landing the free molecule, so a lower form may lie behind a barrier. A path may pass through such a form, and the values still count from the given one.", "the_layer_alone_in_rev-vdW-DF2": {"copies_by_their_bonds": {"Cl to 1 Si and 1 Ti": 6, "Cl to 1 Si": 6, "Cl to 1 Si and 2 Ti": 2}, "it_rebuilds_the_face": "It moves atoms of the slab by up to about 1.6 Å."}, "search": "The learned potential PET-MAD began 36 scans and 80 guesses with the bonds half made, tried tops in 64 further arrangements of the spectators, and refined the lowest. DFT tried 1 of its lowest paths, and a lower one may exist. Moves between sites, of the spectators too, are taken to be faster than the step.", "known_errors": ["Against 15 barriers of small molecules on Ru, Rh, Ir and NiAl, derived from measurements (three are those of functionals that match molecular beams, one of them RPBE), the mean absolute error was 0.41 eV (46% of the mean size) in rev-vdW-DF2, 0.50 (55%) in r²SCAN+rVV10, 0.35 (39%) in optB88-vdW and 0.16 (18%) in RPBE. On average rev-vdW-DF2 put the 7 from the gas 0.56 eV (77%) too low, the 5 splittings on the surface 0.29 eV (31%) too low and the 3 recombinations 0.28 eV (22%) too high. In rev-vdW-DF2, 29 differences between them of over 0.2 eV (0.87 on average) were 58% off, and 86% had the right sign. So rev-vdW-DF2 missed our pass mark (0.2 eV and 25%, with differences under 50% off and 85% right in sign). RPBE met it. Trends between faces are barely tested. No measured case had a halogen, a precursor or a large ligand, or was on Mo or a silicide.", "In all 26 whole reactions that were checked against tabulated enthalpies (of metal halides, carbonyls and RuO₄), all four methods put the way from the gaseous precursor to the film too far uphill, by a mean 1.6 to 1.9 eV a molecule (47% to 57% of the mean size). Their spread doesn't show this error, and how it's shared among the steps is unknown.", "That check is of clean faces. Among spectators only two values were checked, water's binding among O on Ru and CO's barrier to burning among O on Rh (with 0.44 of a layer, against the measured 0.5), and the mean absolute error was 0.18 eV (20% of the mean size) in rev-vdW-DF2, 0.33 (37%) in r²SCAN+rVV10, 0.18 (21%) in optB88-vdW and 0.27 (30%) in RPBE. These are too few for a pass.", "A lower arrangement may exist. A fragment that is no step's reactant has seldom had such a start.", "Of 161 random states and tops on covered faces, a search twice as long from another seed found one lower by over 0.1 eV for 29 (18%), by 1.12 eV at most, and only a higher one for 25. It found one for 1 of the 2 that had none.", "In 14 random cases with no spin in the narrower cells, VASP's r²SCAN+rVV10 gave the saddles' heights over their two ends within 0.008 eV of this program's on average (1.0% of their mean size), and 0.04 eV at worst."], "outcome": "The top is a saddle that was converged on DFT's forces, with a negative curvature along its mode. DFT relaxations from its two sides gave the structures before and after it. Those could stop at 0.05 eV/Å, so either may be a shelf and no true minimum.", "top_above_the_reactants_eV": {"covered": {"rev-vdW-DF2": 1.28, "r²SCAN+rVV10": 1.18, "optB88-vdW": 1.11, "RPBE": 1.28, "range": "0.17 eV, 14% of their mean size (0.17 eV without RPBE)"}, "clean": {"rev-vdW-DF2": 0.16, "r²SCAN+rVV10": 0.15, "optB88-vdW": 0.2, "RPBE": 0.42}}, "top_above_the_free_molecule_eV": {"covered": {"r²SCAN+rVV10": 0.73, "optB88-vdW": 0.53, "RPBE": 1.52, "signs": "agree"}, "clean": {"rev-vdW-DF2": -0.95, "r²SCAN+rVV10": -0.93, "optB88-vdW": -0.94, "RPBE": 0.51}}, "rise_of_the_top_from_the_clean_face_eV": {"r²SCAN+rVV10": 1.66, "optB88-vdW": 1.47, "RPBE": 1.0, "signs": "agree"}, "rates": {"about": "By transition-state theory, at kT/h over the highest in free energy of the top and the two sides, with no tunnelling, diffusion or count of equivalent paths. Where two fragments meet, a constant is per site, and is to be multiplied by both coverages. The adsorbate's atoms vibrate harmonically on a rigid slab, with imaginary modes and those under 50 cm⁻¹ raised to that, which understates the entropy of what is loosely bound. They leave out the layer's own vibrations and the entropy of its arrangements. The products apart have no energy here, so no rise to them is counted.", "°C": [200, 300, 400], "forward": {"rev-vdW-DF2_zero_point_change_to_the_top_eV": 0.05, "rev-vdW-DF2_prefactor_over_the_top_at_300_°C_per_s": "1.1e+12", "log10_rate_constant_per_s": {"rev-vdW-DF2": [-2.1, 0.4, 2.1], "r²SCAN+rVV10": [-1.0, 1.3, 2.8], "optB88-vdW": [-0.2, 1.9, 3.4], "RPBE": [-2.1, 0.3, 2.0], "range": [1.9, 1.6, 1.4], "range_without_RPBE": [1.9, 1.5, 1.3]}}, "from_the_gas": {"about": "Of an ideal gas that is trapped at every collision, and then either leaves or takes this step, on 15 sites a nm². It assumes a free way to where the path begins, which may be a ready hole in the layer, so the real chance may be orders of magnitude lower.", "collisions_per_site_and_s_at_10_Pa": [6200.0, 5600.0, 5200.0], "log10_chance_per_collision_if_the_way_in_is_free": {"rev-vdW-DF2": [-14.6, -12.7, -11.4], "r²SCAN+rVV10": [-13.2, -11.6, -10.4], "optB88-vdW": [-11.0, -9.8, -8.9], "RPBE": [-21.5, -18.4, -16.3], "range": [10.5, 8.6, 7.4], "range_without_RPBE": [3.6, 2.9, 2.5]}}}, "in_rev-vdW-DF2": {"apart": {"Ti(CH3)Cl3*": "it lies clear of the slab", "CH3*": "C to 1 Si"}, "along_the_path": {"before": {"eV_against_the_top_on_the_structures_mesh": -0.36, "parting_Ti1–C2_Å": 2.29, "bonded": "C to 1 Si"}, "top": {"eV_against_the_top_on_the_structures_mesh": 0.0, "parting_Ti1–C2_Å": 3.07, "bonded": "C to 1 Si"}, "after": {"eV_against_the_top_on_the_structures_mesh": -0.03, "parting_Ti1–C2_Å": 3.67, "bonded": "C to 1 Si"}}, "at_the_top": {"bonds_to_the_slab_Å": {"C2–Si(s)": [1.92]}, "own_bonds_Å": {"C2–H3": 1.11, "C2–H4": 1.09, "C2–H5": 1.1, "Ti1–Cl6": 2.19, "Ti1–Cl7": 2.19, "Ti1–Cl8": 2.19}, "bader_charge_e": -0.5, "bader_charges_e": {"Ti1": 1.72, "C2": -0.67, "H3": -0.03, "H4": 0.05, "H5": 0.03, "Cl6": -0.53, "Cl7": -0.54, "Cl8": -0.53}, "work_function_eV": {"the_layer_alone": 5.44, "with_it": 5.27}, "moment_of_the_cell_μB": 0.84, "wavenumbers_cm-1": "66i 12 14 19 26 48 58 99 102 163 227 257 351 480 488 502 789 849 1173 1374 1396 2878 2996 3067", "to_the_nearest_spectators_Å": ["H4–Cl(l) 2.57", "C2–Cl(l) 2.95", "C2–Cl(l) 3.08"], "structure_Å": "Ti1 0.00 0.00 4.95; C2 -0.79 -0.99 2.15; H3 -0.17 -0.15 2.52; H4 -1.85 -0.74 2.25; H5 -0.56 -1.91 2.71; Cl6 -0.17 2.12 4.42; Cl7 -1.49 -0.84 6.32; Cl8 1.94 -1.02 4.78; Si(s) -0.14 -1.22 0.36; Cl(l) -3.45 0.12 0.44; Cl(l) 1.85 -1.58 0.97; Cl(l) -2.19 -3.21 0.55"}}, "notes": ["Ti(CH3)Cl3* is bound differently on the clean face (Ti to 3 Si and 1 Ti; C to 1 Si; Cl to 1 Si), so the two faces' values are of unlike states.", "The two faces' tops are bound in unlike ways, so their difference includes a change of path.", "In RPBE the reactant lies above the free molecule at this structure, so barriers and rates from that state mean little there."], "doubts": ["Some of these results are doubtful; see the notes after them."], "notes_on_the_results": {"doubts": ["Ti(CH3)Cl3*, with the layer, moves an atom of the slab by about 1.91 Å, so it doesn't simply lie on the face as that was cut.", "On PET-MAD 25 of 112 starts of Ti(CH3)Cl3* broke up, so it may split where it reaches the slab, as most of those starts put it in a ready hole in the layer. Its state is only the lowest that stayed whole.", "In rev-vdW-DF2 1 of 5 starts of Ti(CH3)Cl3* on the clean face didn't stay as they were. The lowest of those became TiCl3* + CH3*, 0.35 eV below the given state, which may be short-lived.", "CH3*, with the layer, moves an atom of the slab by about 2.03 Å, so it doesn't simply lie on the face as that was cut.", "In rev-vdW-DF2 1 of 5 starts of CH3* didn't stay as they were. The lowest of those moved an atom of the surface by 2.3 Å, 0.05 eV above the given state.", "The top, with the layer, moves an atom of the slab by about 2.08 Å, so it doesn't simply lie on the face as that was cut.", "The top is taken against the reactant's rearranged layer too.", "The clean face's top moves an atom of the slab by 0.83 Å, so it doesn't simply lie on the face as that was cut."]}, "run_times": ["a search for a fragment's layers with the learned potential PET-MAD (96 atoms): 2,036 s on 16 vCPUs (AMD EPYC).", "anneals by molecular dynamics, and relaxations with a learned potential, and not DFT (86 atoms): 77 s on one shared H100.", "relaxations with a learned potential, and not DFT (86 atoms): 2 s on one shared H100.", "rev-vdW-DF2 relaxation of a slab in our DFT code, 5 runs (86 atoms): 74 to 284 s each on 16 vCPUs (AMD EPYC, Intel Xeon).", "rev-vdW-DF2 single point on a slab in our DFT code, with a search for lower electronic states, 6 runs (86 to 94 atoms): 25 to 652 s each on 16 vCPUs (AMD EPYC, Intel Xeon).", "a search for a fragment's poses with the learned potential PET-MAD (80 atoms): 758 s on 16 vCPUs (AMD EPYC).", "a search for a step's saddles with the learned potential PET-MAD, 2 runs (80 to 94 atoms): 1,007 to 2,737 s each on 16 vCPUs (AMD EPYC).", "a search for a fragment's poses among spectators with the learned potential PET-MAD (94 atoms): 1,384 s on 16 vCPUs (AMD EPYC).", "rev-vdW-DF2 search for a saddle and its ends in our DFT code, with the learned potential PET-MAD choosing the steps (94 atoms): 10,009 s on 16 vCPUs (Intel Xeon).", "r²SCAN+rVV10 single point on a slab in our DFT code, with a search for lower electronic states, 3 runs (86 to 94 atoms): 132 to 929 s each on 16 vCPUs (AMD EPYC, Intel Xeon).", "optB88-vdW single point on a slab in our DFT code, with a search for lower electronic states, 3 runs (86 to 94 atoms): 48 to 746 s each on 16 vCPUs (AMD EPYC, Intel Xeon).", "RPBE single point on a slab in our DFT code, with a search for lower electronic states, 3 runs (86 to 94 atoms): 37 to 490 s each on 16 vCPUs (AMD EPYC, Intel Xeon).", "rev-vdW-DF2 force constants of an adsorbate by finite differences in our DFT code, 2 runs (94 atoms): 607 to 713 s each on 16 vCPUs (AMD EPYC)."]}